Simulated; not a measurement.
{"formula": "CuGaO2", "space_group": "R-3m", "property": "the optical frequencies, with the atoms that move in each", "method": {"name": "lattice dynamics at Γ, starting from the crystal as relaxed in rVV10", "program": "VASP 6.6.1", "run_in": "rVV10", "as_run": ["VASP calculated the vibrations at Γ from displacements in rVV10, for the relaxed crystal."], "in_general": "The harmonic frequencies at the zone centre of the primitive cell are calculated in the ground state's own method and magnetic order, for a metal or an insulator. They leave out the longitudinal shift, anharmonicity and the rest of the zone, so they can't show that a crystal is stable. Against 15 or more crystals' measurements, r²SCAN's and HSE06's highest frequency was typically 2 or 3% off, more if soft. Our DFT code gives the force constants, or VASP the forces on displaced atoms, from which our own scripts take them. The scripts impose the crystal's symmetry and the acoustic sum rule, and find the modes."}, "notes": ["VASP calculated the vibrations at Γ from displacements in rVV10, for the relaxed crystal."], "values": {"lowest_optical_vibration_at_Γ_in_cm⁻¹": 127, "highest_vibration_at_Γ_without_the_longitudinal_shift_in_cm⁻¹": 673}, "structure": {"cell": {"a": 3.034, "c": 17.394}, "sites": [["Cu", "3a", 0, 0, 0], ["Ga", "3b", 0, 0, 0.5], ["O", "6c", 0, 0, 0.1078]], "relaxed_in": "rVV10", "starting_structure": "a calculated one from the Materials Project"}, "notes_on_the_results": {"notes": ["Optical vibrations at Γ in cm⁻¹, each with the element that has the largest share of its kinetic energy: 127 (×2, 60% Cu), 330 (53% Ga), 342 (×2, 100% O), 356 (×2, 77% O), 586 (79% O), 673 (100% O). In a polar crystal these are the transverse frequencies.", "Each element's frequency in cm⁻¹, if one of its atoms moved in every primitive cell, all in step, with the other atoms held, as a root mean square over sites and directions: Cu 206, Ga 217 and O 439. That leaves out the forces between an atom and its own copies, the nearest 3.0 Å away, so an atom that moved alone could be far faster. The root mean square of all the frequencies at Γ, with the three acoustic ones as zero, is 345 cm⁻¹."]}, "run_times": {"this_calculation": ["VASP, rVV10 forces in one displaced cell for Γ phonons, 6 runs (4 atoms, 500 k-points): 50 to 66 s each on 16 vCPUs (AMD EPYC), summing to 6.0 min."]}}